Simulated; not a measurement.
{"formula": "Ag4Au3Ga", "space_group": "Immm", "property": "Mössbauer parameters", "of": {"nucleus": "197Au"}, "method": {"name": "r²SCAN", "program": "dft", "known_error": "Those of linear gold(I) were 11 to 38% too small, and those of square-planar gold(III) up to 1.9 mm/s off, most of all where the measured one is near zero."}, "notes": ["Spin–orbit coupling is left out, which can move the gradients at and beside Au. In our tests it moved some heavy elements' by next to nothing, and Bi's in Bi₂Se₃ by over half."], "caution": "Some of these results are doubtful; see the notes after them.", "structure": {"cell": {"a": 4.643, "b": 4.713, "c": 12.651}, "sites": [["Ag", "4i", 0, 0, 0.2493], ["Ag", "4j", 0.5, 0, 0.1228], ["Au", "2a", 0, 0, 0], ["Au", "4j", 0.5, 0, 0.3777], ["Ga", "2c", 0.5, 0.5, 0]], "relaxed_in": "r²SCAN", "starting_structure": "a calculated one from the Alexandria database"}, "values": {"sites": {"Au1": {"isomer_shift_mm_per_s": null, "quadrupole_splitting_mm_per_s": 0.75, "Vzz_1e21_V_per_m2": 6.99, "asymmetry": 0.21, "Vzz_axis": "along a"}, "Au2": {"isomer_shift_mm_per_s": null, "quadrupole_splitting_mm_per_s": 0.74, "Vzz_1e21_V_per_m2": 6.76, "asymmetry": 0.47, "Vzz_axis": "along a"}}}, "ground_state": {"method": "r²SCAN", "program": "dft", "energy_above_hull_meV_per_atom": 79, "magnetic_order": "none"}, "notes_on_the_results": {"notes": ["The parameters are for atoms at rest. Velocities are for the γ ray of 77.3 keV. The splitting has the sign of eQVzz, for the ground level's tabulated quadrupole moment Q of +547 mb (Stone, IAEA, INDC(NDS)-0833, 2021). A site's number counts its element's sites in the structure's order.", "At Au1 the isomer shift comes out as +0.46 mm/s.", "At Au2 the isomer shift comes out as +1.16 mm/s.", "At Au2, a coarser mesh of k-points changes the quadrupole splitting by 0.06 mm/s.", "By Löwdin's projections in the DFT code, Au1's d orbitals hold 9.77 electrons, and dxy + dx²−y² − (dxz + dyz)/2 − dz² is 0.00, with z along the axis of Vzz; Au2's d orbitals hold 9.74 electrons, and dxy + dx²−y² − (dxz + dyz)/2 − dz² is +0.03, with z along the axis of Vzz. These counts move charge from anions to cations, so they compare only between sites with like neighbours, and to about 0.03 electron. A positive imbalance makes Vzz more positive, but uneven p orbitals, which aren't counted, often outweigh it.", "The isomer shift is against a source in Pt, from the density at the nucleus by a straight line that is fitted to the measured shifts of 12 sites. It misses those by nearly a fifth of their range, so the shift isn't given as a value.", "The remaining notes are on the crystal's structure and ground state.", "The crystal's relaxation began in space group C2/m with 8 atoms in the primitive cell, and ended within 0.03 Å of the higher symmetry of space group Immm."]}, "run_times": {"this_property": ["r²SCAN single point with electric field gradients (8 atoms, 3,060 k-points): 51 s on 16 vCPUs (Intel Xeon).", "r²SCAN single point with electric field gradients on a coarser k-mesh as a check (8 atoms, 1,536 k-points): 70 s on 4 vCPUs (Intel Xeon).", "r²SCAN single point (8 atoms, 600 k-points): 17 s on 16 vCPUs (AMD EPYC).", "Together these used 23 vCPU-minutes."]}}